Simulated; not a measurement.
{"formula": "CdTcO4Br", "space_group": "C2/m", "property": "band gap", "method": {"name": "HSE06, without phonons or spin–orbit coupling, but for the values that name the coupling", "program": "dft", "known_error": "In our tests on 25 oxides of early transition metals to which it gave 2 to 4 eV, HSE06 missed the measured gap, mostly an edge of absorption, by 0.4 eV on average, and was usually too wide."}, "notes": ["HSE06's band edges were sought on its k-mesh, at points where the ground state's bands lie at or near their edges, and where its own levels pointed to a narrower gap. So a place that symmetry doesn't fix is usually taken from those bands, and is only rough.", "Coordinates of k are in the reciprocal axes of the conventional cell."], "values": {"band_gap_eV": 2.84, "gap_type": "indirect, but nearly direct", "valence_top_at": "zone-boundary point k = (1, 0, −0.5)", "conduction_bottom_at": "near k = (0.74, 0, −0.2)", "least_direct_gap_eV": 2.86, "least_direct_gap_at": "zone-boundary point k = (1, 0, −0.5)", "band_gap_with_spin_orbit_eV": 2.82}, "structure": {"cell": {"a": 9.363, "b": 7.327, "c": 9.958, "beta": 119.72}, "sites": [["Cd", "4i", 0.1631, 0, 0.2027], ["Tc", "4i", 0.3592, 0, 0.6543], ["O", "4i", 0.2162, 0, 0.4609], ["O", "4i", 0.4473, 0, 0.3243], ["O", "8j", 0.1682, 0.3106, 0.2608], ["Br", "4i", 0.1624, 0, 0.9354]], "relaxed_in": "r²SCAN", "starting_structure": "a calculated one from the Alexandria database"}, "ground_state": {"method": "r²SCAN", "program": "dft", "energy_above_hull_meV_per_atom": 8, "band_gap_eV": 2.1, "magnetic_order": "none"}, "notes_on_the_results": {"notes": ["At their nearest, the two edges' k-points lie 0.21 Å⁻¹ apart.", "The gap with spin–orbit coupling is HSE06's, less the 0.02 eV that the coupling takes from the gap in r²SCAN on this structure."]}, "run_times": {"this_property": ["HSE06 single point with band energies (14 atoms, 45 k-points, bands at 6 k-points): 13 s on 16 vCPUs (AMD EPYC).", "r²SCAN+SOC single point with band energies (14 atoms, 45 k-points, with a search for the band edges over many further k-points): 34 s on 16 vCPUs (Intel Xeon).", "Together these used 13 vCPU-minutes.", "Of these, the runs added for a study of the band edges with spin–orbit coupling (methods run: r²SCAN+SOC) used 9.1 vCPU-minutes.", "A calculation may also rest on runs that weren't added for it."]}}